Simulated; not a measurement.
{"formula": "FeAgZn6", "space_group": "P4/mmm", "property": "magnetic moments under pressure", "method": {"name": "r²SCAN, from cells of slightly less and more volume with the shape and atoms relaxed, at 0 K", "program": "dft", "known_error": "In our tests of r²SCAN on three strongly magnetic metals, the net moment's fall with pressure was within 12% of the measured one in two of them, but three times too small in YFe₂, and in 29 crystals whose d ln m/d ln V was 1 or more, another meta-GGA found no magnetic order in half, and typically differed by a factor of two in the rest."}, "notes": ["The remaining notes are on the crystal's structure and ground state.", "r²SCAN puts the magnetic metals Cr, Fe and Co too low in energy beside many of their compounds, so one that has been made can seem unstable, most of all where that element is among its competing phases.", "r²SCAN can give a metal moments that are too large, or that the real one lacks, and can choose the wrong order."], "structure": {"cell": {"a": 3.826, "c": 7.634}, "sites": [["Fe", "1a", 0, 0, 0], ["Ag", "1b", 0, 0, 0.5], ["Zn", "1c", 0.5, 0.5, 0], ["Zn", "1d", 0.5, 0.5, 0.5], ["Zn", "4i", 0, 0.5, 0.238]], "relaxed_in": "r²SCAN", "starting_structure": "a calculated one from the Alexandria database"}, "values": {"log_moment_slope_with_log_volume": 0.82, "hydrostatic_bulk_modulus_GPa": 108}, "ground_state": {"method": "r²SCAN", "program": "dft", "energy_above_hull_meV_per_atom": 36, "magnetic_order": "antiferromagnetic"}, "notes_on_the_results": {"notes": ["With 2% less and more volume (steps of 0.02 in ln V), and the shape and atoms relaxed, in the same magnetic order, the pressure changes by +2.28 and −2.05 GPa, which is a bulk modulus of 108 GPa. Each 1% of volume changes a by 0.32% and c by 0.37%.", "The integral of the spin density's size, which is 0.39 μB per atom, changes by −1.66% when squeezed and by +1.61% when stretched, so d ln m/d ln V is 0.82."]}, "run_times": {"this_property": ["r²SCAN relaxation in a fixed cell, 7 runs (16 atoms, 392 k-points, spin-polarised): from 25 s (1 step) to 36 s (3 steps) on 16 vCPUs (AMD EPYC), summing to 3.6 min."]}}